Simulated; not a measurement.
{"formula": "FeF3", "space_group": "R-3c", "property": "band gap", "method": {"name": "HSE06, without phonons or spin–orbit coupling", "program": "dft", "known_error": "In our tests on 44 magnetic insulators of 3d metals, HSE06 missed the measured gap, mostly an edge of absorption, by 0.7 eV on average, and was usually too wide."}, "notes": ["Excitations within a partly filled d shell can absorb light far below this gap.", "Coordinates of k are in the reciprocal axes of the conventional cell.", "The remaining notes are on the crystal's structure and ground state.", "r²SCAN+U can choose the wrong magnetic order, or give one to a crystal that really has none."], "structure": {"cell": {"a": 5.147, "c": 13.417}, "sites": [["Fe", "6b", 0, 0, 0], ["F", "18e", 0.3977, 0, 0.25]], "relaxed_in": "r²SCAN+U (U = 2.5 eV on Fe)", "starting_structure": "a measured one from the Crystallography Open Database"}, "values": {"band_gap_eV": 5.45, "gap_type": "direct", "valence_top_at": "zone-boundary point k = (0.5, 0, 0.5)", "conduction_bottom_at": "zone-boundary point k = (0.5, 0, 0.5)", "least_direct_gap_eV": 5.45, "sizes_of_the_largest_moments_within_atomic_spheres_μB": {"Fe": 4.12}}, "measured": ["Measured: ordered moment 4.45 μB (rhombohedral, for Fe, neutron diffraction)."], "ground_state": {"method": "r²SCAN+U", "program": "dft", "energy_above_hull_meV_per_atom": 0, "band_gap_eV": 4.15, "magnetic_order": "antiferromagnetic"}, "run_times": {"this_property": ["HSE06 single point (8 atoms, 4×4×4 k-mesh, spin-polarised): 27 s on 16 vCPUs (AMD EPYC)."]}}